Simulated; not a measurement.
{"formula": "Rb5Br2Cl3", "space_group": "C2/m", "property": "refractive index and optical absorption", "method": {"name": "r²SCAN+rVV10 by independent particles, moved to HSE06's gap, without excitons, local fields, phonons or spin–orbit coupling", "program": "dft", "known_error": "In our tests on 54 crystals with direct gaps over 1.2 eV, it missed the refractive index measured below the gap by 3% on average, while Abbe numbers were about a quarter too high, and absorption near the edge was often only half the measured."}, "notes": ["The onsets rest on HSE06's gap, which is too narrow in such halides, and leave out excitons, which lower a real edge and so take back part of that error. In our tests on five, that gap lay from 1.5 eV under the measured edge of absorption to 0.3 above it.", "The remaining notes are on the crystal's structure and ground state.", "The gap of a halide in r²SCAN+rVV10 is typically 25 to 35% too narrow, by our tests."], "caution": "Some of these results are doubtful; see the notes after them.", "structure": {"cell": {"a": 16.937, "b": 4.552, "c": 12.116, "beta": 126.46}, "sites": [["Rb", "2a", 0, 0, 0], ["Rb", "4i", 0.0952, 0, 0.4135], ["Rb", "4i", 0.2923, 0, 0.195], ["Br", "4i", 0.3302, 0, 0.7308], ["Cl", "2d", 0, 0.5, 0.5], ["Cl", "4i", 0.1145, 0, 0.8734]], "relaxed_in": "r²SCAN+rVV10", "starting_structure": "a calculated one from the Alexandria database"}, "values": {"refractive_index_at_long_wavelengths": 1.57, "electronic_permittivity": 2.45, "refractive_index_at_589_nm": 1.59, "birefringence_at_long_wavelengths": 0.009, "birefringence_at_589_nm": 0.009, "abbe_number": 43, "onset_of_direct_absorption_at_1_per_μm_eV": 5.74, "onset_above_band_gap_eV": 0.08, "onset_of_direct_absorption_at_10_per_μm_eV": 6.5, "direct_absorption_at_589_nm_per_μm": 0, "efficiency_of_an_ideal_solar_cell_0.5_μm_thick_by_direct_absorption_percent": 0.0}, "ground_state": {"method": "r²SCAN+rVV10", "program": "dft", "energy_above_hull_meV_per_atom": 45, "magnetic_order": "none"}, "notes_on_the_results": {"notes": ["Every transition is moved up by 0.71 eV, which makes the least direct gap 5.66 eV, as in HSE06. That is also its band gap.", "The transition across r²SCAN+rVV10's least direct gap, at Γ, is allowed: its Kane energy 2|p|²/m is 1.75 eV, as a mean over polarisations. Another strong transition lies only 0.13 eV higher, and isn't counted.", "Some polarisation reaches 1 per μm at 5.68 eV, and at 5.82 eV all of them do, a spread of 0.14 eV. The first polarisation lies along b and the last at 3° from c, 90° apart.", "Up to 13 eV, the mean ε₂, smoothed by 0.1 eV, has peaks of 3.2 at 8.4 eV and 2.6 at 11.4 eV.", "Spin–orbit coupling, which is left out, narrows the band gap by 0.08 eV, and may move the onsets by as much."]}, "run_times": {"this_property": ["HSE06 single point with band energies (10 atoms, 24 k-points, bands at 3 k-points): 10 s on 16 vCPUs (Intel Xeon).", "r²SCAN+rVV10 single point with independent-particle optics (10 atoms, 48 k-points, 12-point k-mesh for the optics, 104 bands, k·p interpolation between the k-points): 49 s on 4 vCPUs (Intel Xeon).", "r²SCAN+rVV10 single point with independent-particle optics (10 atoms, 48 k-points, 1 k-point for the optics, 34 empty bands): 37 s on 4 vCPUs (Intel Xeon).", "Together these used 8.4 vCPU-minutes."]}}